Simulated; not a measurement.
{"formula": "Co24Pt5", "space_group": "I-43m", "property": "magnetic ground state among collinear orders", "method": {"name": "r²SCAN", "program": "dft", "known_error": "On metals of V to Ni other than oxides and halides in our tests, it told rightly whether a magnet has a net moment or is an antiferromagnet in 82 of 96, made strong magnets' net moments 14% too large on average, and gave moments to 13 of 22 that have no magnetic order. Its competing phases and elements may have used any of our builds. Put on one zero, their energies agreed within 0.13 meV per atom in nine of ten, but about one magnetic run in fifty ended in another state."}, "notes": ["The moments are spins alone, and a site's is that within a sphere whose radius is about 0.4 of its atom's shortest bond.", "A label such as Co1 counts that element's sites, in the structure's order.", "The values with spin–orbit coupling rest on a further run, with no atom moved and the spins started along c. All the others leave it out.", "Moments that are too large can reverse the polarisation's sign, as they do in iron.", "r²SCAN puts the magnetic metals Cr, Fe and Co too low in energy beside many of their compounds, so one that has been made can seem unstable, most of all where that element is among its competing phases.", "In our tests r²SCAN made most magnetic metals' net moments too large, a few by over half. A weak moment can be several times too large, and even a large one may not be real."], "caution": "Some of these results are doubtful; see the notes after them.", "structure": {"cell": {"a": 8.771}, "sites": [["Co", "24g", 0.0913, 0.0913, 0.2823], ["Co", "24g", 0.1422, 0.1422, 0.5293], ["Pt", "2a", 0, 0, 0], ["Pt", "8c", 0.3143, 0.3143, 0.3143]], "relaxed_in": "r²SCAN", "starting_structure": "a calculated one from the Alexandria database"}, "values": {"magnetic_order": "ferromagnetic", "kind_of_order_is_decided_in_this_method": true, "net_moment_μB_per_formula_unit": 46.71, "magnetisation_T": 1.61, "site_moments_μB": {"Co1": 1.99, "Co2": 2.02, "Pt1": 0.26, "Pt2": 0.34}, "spin_polarisation_at_fermi_level_percent": -71, "with_spin_orbit": {"sizes_of_spin_moments_μB": {"Co": 1.99, "Pt": 0.3}, "net_spin_moment_μB_per_formula_unit": 46.12}, "without_it_on_the_same_k_points": {"sizes_of_spin_moments_μB": {"Co": 1.99, "Pt": 0.3}, "net_spin_moment_μB_per_formula_unit": 46.15}, "list_of_orders": [{"order": "parallel spins", "energy_meV_per_magnetic_atom": 0}, {"order": "spins opposed in none of the Co1–Co2 pairs at 2.26 Å, none of the Co1–Co1 pairs at 2.27 Å, none at 2.37 Å and all of the Co1–Co2 pairs at 2.49 Å", "energy_meV_per_magnetic_atom": 220}, {"order": "spins opposed in none of the Co1–Co2 pairs at 2.26 Å, none of the Co1–Co1 pairs at 2.27 Å, 2/3 at 2.37 Å and 2/3 of the Co1–Co2 pairs at 2.49 Å", "energy_meV_per_magnetic_atom": 233}, {"order": "spins opposed in all of the Co1–Co2 pairs at 2.26 Å, none of the Co1–Co1 pairs at 2.27 Å, none at 2.37 Å and none of the Co1–Co2 pairs at 2.49 Å", "energy_meV_per_magnetic_atom": 284}]}, "ground_state": {"method": "r²SCAN", "program": "dft", "energy_above_hull_meV_per_atom": 43}, "notes_on_the_results": {"notes": ["By their coarse meshes of k-points, the list's energies can be several meV off.", "The polarisation is averaged over about 0.1 eV, and is negative since it favours the minority spin.", "This is the lowest state found from 11 collinear starts. The list's distances and energies, per Co, are from rougher runs with fewer k-points, on the structure relaxed from parallel spins. With the two compared states relaxed and with the full k-points, the best other state lies 191 meV per Co higher. The list leaves out further states, from +269 up."]}}